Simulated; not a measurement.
{"formula": "NbRuTe", "space_group": "R-3m", "property": "optical response and colour of a metal", "method": {"name": "r²SCAN+rVV10", "program": "dft", "known_error": "In our tests on 21 metals, its reflectance near 633 nm missed the measured one by 4 percentage points in the median, but by 19 to 28 in copper, TiN and AuAl₂, and in an earlier test by 38 in VN."}, "notes": ["The spectrum is that of independent particles, without local fields or spin–orbit coupling. The free electrons' damping isn't calculated, but taken as 0.1 eV. The transitions between bands are smeared by 0.1 eV, and their lifetimes, which would smooth peaks and dips, are left out.", "A reflectance is a flat surface's at normal incidence, and the colour is that of its mirror reflection in daylight. They and ε are means over polarisations. The film is free-standing and has that mean ε, and the sunlight is AM1.5G. The sphere is far smaller than the wavelength, and a value for a range is a mean over photon energy.", "Local fields would change ε most for light polarised perpendicular to its layers.", "The lowest plasmon is taken as the first energy at which ε₁ rises through zero with an ε₂ under 2, or under 5 if that zero is sharp. The strongest peak of energy loss can lie far higher."], "values": {"unscreened_plasma_energy_of_free_electrons_eV": 2.59, "least_unscreened_plasma_energy_over_polarisations_eV": 0.9, "polarisation_of_plasmon_and_onset": "across c", "lowest_plasmon_eV": 0.75, "interband_onset_eV": null, "width_of_clear_window_above_plasmon_eV": 0.15, "reflectance_percent": {"450 nm": 48, "550 nm": 45, "633 nm": 44, "650 nm": 44}, "permittivity_at_633_nm": {"ε1": 18, "ε2": 13}, "interband_ε2": {"0.5 eV": 12, "0.75 eV": 0.12, "1 eV": 1.3, "1.25 eV": 3.4, "1.5 eV": 8.6, "2 eV": 12, "3 eV": 18, "5 eV": 17}, "colour_CIELAB": {"L*": 73, "a*": -1, "b*": -3, "C*": 3}, "sunlight_absorbed_by_an_opaque_piece_percent": 58, "daylight_through_a_10_nm_film_percent": 25, "width_of_hyperbolic_range_eV": 0.02, "absorption_of_a_small_sphere_in_water_um2_per_um3": {"400 to 700 nm": 6.7, "700 to 1350 nm": 1.6}, "mean_interband_ε2_from_800_to_2500_nm": 3.3}, "structure": {"cell": {"a": 4.429, "c": 24.269}, "sites": [["Ru", "6c", 0, 0, 0.1051], ["Nb", "6c", 0, 0, 0.2049], ["Te", "6c", 0, 0, 0.3963]], "relaxed_in": "r²SCAN+rVV10", "starting_structure": "a calculated one from the Alexandria database"}, "ground_state": {"method": "r²SCAN+rVV10", "program": "dft", "energy_above_hull_meV_per_atom": 84, "magnetic_order": "none"}, "notes_on_the_results": {"notes": ["The free electrons' plasma energy is 2.59 eV (3.1 across c and 0.9 along c). The plasmon is given for light polarised across c, where the crystal conducts best. With the transitions between bands, the lowest plasmon lies at 0.75 eV, where that polarisation's ε₁ rises through zero and ε₂, with the free electrons' part, is 2.4. With such a loss a zero counts only if its width is under a fifth of its energy, and this one's width is 0.06 eV, which depends on the assumed damping. By axis, the lowest plasmons are: 0.75 eV across c and 0.67 eV along c.", "Up to 8 eV, the mean ε₂ of the transitions between bands has local peaks of 21 at 2.7 eV and 18 at 4.8 eV. For light polarised across c, the ε₂ of the transitions between bands is already over 1 at 0.3 eV, the lowest energy that is looked at, so no onset is given. But it falls under 1 higher up. Counting only energies below 5 eV, it stays there longest from 0.63 eV, and that stretch ends at 0.90 eV. It stays under 1 from the plasmon up to 0.90 eV, which is a clear window of 0.15 eV.", "At 633 nm, by axis, ε is 19 + 17i across c and 16 + 4.3i along c. Depending on the polarisation, it reflects 47% across c and 37% along c, a contrast of 11 points by the unrounded values.", "Between 0.5 and 5 eV, a small sphere of it in water absorbs with its most prominent peak at 0.71 eV, where its cross-section for each volume is 19 μm² per μm³ and ε is −3.5 + 2.8i for the polarisation that absorbs most. By 5 eV that cross-section has risen further, to 33. The sphere's plasmon needs ε₁ near −3.5 and a small ε₂.", "From 3.96 eV to 4.41 eV, ε₁ is negative for one polarisation and positive for another, and that is the widest of several such stretches. But to count as hyperbolic it has to be larger in size than ε₂ in both, and no such range is 0.05 eV wide. Within that stretch it comes nearest at 4.20 eV, where ε is −2.3 + 12i across c and 8.8 + 14i along c."]}, "run_times": {"this_property": ["r²SCAN+rVV10 single point with independent-particle optics (6 atoms, 500 k-points, 106 bands, k·p interpolation between the k-points): 67 s on 4 vCPUs (AMD EPYC)."]}}